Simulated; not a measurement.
{"film": "NiAl", "face": "NiAl(100)", "precursor": "Ni(dmap)2", "co_reactants": ["Al(CH3CH(CH2)CH3)3"], "abbreviations": {"CH3CH(CH2)CH3": "isobutyl, C4H9", "Hdmap": "1-dimethylamino-2-propanol, C5H13NO", "dmap": "1-dimethylamino-2-propoxide, C5H12NO"}, "about": "A calculated cycle of thermal atomic layer deposition (ALD), in growth on one face of the film itself, so it says nothing of nucleation on another material. Its values are calculated, and use a measurement only where they say so. The precursor and the process may never have been tried, and volatility wasn't calculated. * marks an adsorbed species, (g) a gas and (s) a solid. Formulas show which atoms are joined, and no multiple bonds.", "caveat": "In rev-vdW-DF2's tests of this slab with Cl, CO and an adatom, a finer k-mesh than the energies' moved an energy of adsorption by up to 0.02 eV (1.4%), a wider cell (where the site was the same) by 0.007 eV (0.4%), and more held layers by 0.03 eV (1.9%), where the percentages are of those energies' mean size.", "series": ["Thermal ALD on NiAl(100) with Al(CH3CH(CH2)CH3)3, in which the metal's precursor changes", "Thermal ALD on NiAl(100) from Ni(dmap)2, in which the co-reactant changes", "Thermal ALD from Ni(dmap)2 and Al(CH3CH(CH2)CH3)3, in which the film or its face changes"], "conditions": "Ni(dmap)2 at 10 Pa for 2 s, then Al(CH3CH(CH2)CH3)3 at 100 Pa for 10 s, each followed by 5 s in vacuum.", "method": {"slab": "The slab was cut from the crystal at rev-vdW-DF2's lattice (a = 2.881 Å), and is 8.6 Å thick, with its lowest 57% of atoms held and Al outermost. In rev-vdW-DF2 its surface energy is 26% above that of the lowest face that was tried, (110), at chemical potentials midway between those of the film's equilibria with its two neighbouring solids.", "dft": "Plane-wave PAW DFT in our DFT code. Each adsorbed fragment and each step was calculated alone on a slab about 11 to 14 Å wide. Learned potentials proposed poses and paths, and rev-vdW-DF2 gave the structures and the adsorbates' harmonic vibrations. r²SCAN+rVV10, optB88-vdW and RPBE are single points on those. optB88-vdW is close kin to rev-vdW-DF2, so their agreement shows little. RPBE has no dispersion, and can leave a molecule unbound on those structures, which acts as a false barrier to its landing, so its kinetics means little for bulky precursors.", "network": "The steps were listed by rule: the loss of each ligand, the scissions of small fragments, chosen transfers of H and of ligands, and the ways to volatile products. A step outside that list may be faster. A metal complex or silane that any of our cycles doses is taken only in the pose in which it lands, even where a step makes it on the face. Some have a form that is lower by 0.2 to about 2 eV, so such a step can be far too slow. A larger ligand breaks down only by the one or two routes that a rough search with the learned potential PET-MAD found easiest, and takes H in one order. That choice matters: for one Ru precursor, adding other cycles' carbon fragments cut the growth 7 to 600 times, and the precursor's own deposition thousands of times. The co-reactant by itself runs on all this cycle's steps, which depend on the precursor's ligands, so its own deposit, and whether growth counts as self-limited, can differ greatly between cycles on one face.", "rates": "Harmonic transition-state theory, on the adsorbates' own modes less a saddle's lowest, with those under 50 cm⁻¹ raised to that, and ideal gases with their full entropy. There's no tunnelling, and equivalent paths count once. Diffusion and a molecule's landing in its adsorbed state are assumed to have no barrier. An atom joins or leaves a solid, with no barrier, as a bare adatom. On a flat face a lone one usually lies well above the solid, so the last ligand may leave more easily at a real step or island. A metal atom can also do so with one of the face's O, as at a kink, and in a further run with one halogen. Either can give etching, which may or may not be real. Where DFT's layers of a compound film's own elements, or of Al or Zn, gather into islands, atoms also pass straight between those and the solids, which can speed etching as well as growth, though a step's values are a lone adatom's. Other atoms first have to leave theirs.", "simulation": "Our own mean-field rate equations, with 15 sites a nm² and nothing fitted to measurements, ran from the clean face for up to 100 cycles. Residues can go on building up for thousands, so even a growth that isn't marked as still changing may later fall, or stop. By-products never return, one with a metal, Si or B but no C or H leaves no faster than its vapour pressure in that functional allows (where it isn't also a reactant, and the calculated solids and 100 Pa of O2 can make it up; RPBE's is often many powers of ten above the others', and can give false etching), and the face keeps its structure. In a cycle, residues stay on top and block the face, and a solid that their chemical potentials favour is only noted. The precursor was also run by itself, on the steps that all its cycles on this face share, and once more with its metal's carbides, nitrides, oxides and phosphides free to grow and one atomic layer of the film within reach. Any carbon of its own can also become graphite, with no barrier, in a third such run, and in no other. In those three its own O, and its N except on a nitride, are crowded as its other fragments are. No other solid has a surface of its own, so the model can miss the growth of an oxide that ends a real window. The cycles ended sooner only where they repeated exactly, or were very slow to integrate. Any others are marked as still changing if their deposit varied by over 5% plus 0.005 atoms a nm² in the last 30, unless they swing. A swing's mean can depend on the time steps. The metal and each calculated compound of the film's two elements can grow, with no barrier to nucleation or to mixing, though a bare metal atom reaches a compound only through its pure solid, and one atomic layer of the earlier film can react in each cycle, or in the whole of a reactant's run by itself. Many windows rest on that depth. Bare foreign adatoms that are under 1e-20 a site name no solid, unless the face also holds islands of them, or bare carbon chains.", "crowding": "A fragment's binding weakens as in DFT's layers of it, or of one with the same two or more atoms other than H, and steeply beyond the densest, which a small cell can make too sharp for a large ligand. Any other, and NH3, is raised by the layer's spreading pressure times its van der Waals footprint, and if it's volatile by at most its binding. Any attraction in DFT's layers is left out, unless single atoms gather into islands. A gas with a calculated vapour pressure counts as volatile above 1e-4 Pa, a sharp switch that can itself start or stop the growth. Only this cycle's own layers lend their curves, so another cycle on this face may crowd the same fragment differently. A molecule that may lie on top of the layer takes almost no room, so one that evaporates slowly can pile up past a layer. A metal complex's saddle is raised as its reactants are, and any other by the mean of its two sides. There are no hydrogen bonds between unlike species, so NH3 and H2O are hindered too much. In 5678 of our rev-vdW-DF2 calculations of a fragment or a saddle in a layer of another, made after this rule was chosen, the mean rise was 0.52 eV, and 0.80 eV by this rule, whose mean error was 0.50 eV (77% of the rises' mean size). 40% of those layers were of O, CO, Cl or F, and 75% on pure metals. A full layer can jam, since a step's products need their whole size in it, which can give a false lack of growth. Growth can be very sensitive to those sizes: making one residue 7% smaller cut one cycle's a hundredfold, and giving fragments that differ only in H their own sizes, in place of one, moved some onsets by over 200 K, in several functionals alike. The model also assumes that H crowds only H, that bare metal atoms crowd only each other, that a co-reactant's own O, N, halogen, Si, B, Al or Zn species crowd only each other (but for O beside a halide or oxide precursor), and that all the rest crowd each other. In DFT's layers those groups do crowd each other. The assumption stands in for a real layer's defects and for reactions on top of it, so the groups' amounts can add up to more than a real face holds. One further run has a single group. Where a layer was calculated in two cells, and its lone fragment binds more strongly in the wider one than in the narrower, that gain is left out, as is any smaller repulsion."}, "checks_against_measurements": ["This model missed our pass mark against published processes (70% of each outcome right, and temperatures within 50 K, better than guessing their median and 75% in order). So did an earlier version, whose cases guided its changes. It ran at its own doses, on flat faces, and is fitted to no case, but wasn't built blind to any. Growth counted, self-limited or not, at any temperature that the paper tried, unless one foreign solid stayed favoured. The figures are rev-vdW-DF2's. Its new cases are too few for a pass. Of 6 processes that grew the metal, it grew it in 3, but all of those are just old cases with one more dose. In 6 that grew an oxide or a nitride, it grew no metal, but nothing else either. For 7 precursors, its temperatures of decomposition were a mean 219 K from the published ones (42% of the absolute temperature; +162 K with its sign), or 120 K (23%; +40 K) if their carbon can become graphite, against 85 K for guessing their median. Many of the published ones are only upper bounds, and one is disputed. On the old cases, which are no test of the changes, it grew the metal in 19 of the 24 that did (RPBE in 4, and rev-vdW-DF2 in 2 if every adsorbate crowds every other), and wrongly in 3 of the 11 that didn't. It was off by 78 K (16%; +58 K) in 18 lowest reported temperatures of growth, against 47 K for guessing, and by 267 K (50%; +255 K) in 8 of decomposition, or 126 K (24%; +37 K) with graphite, against 86 K. Temperatures outside 50 to 650 °C count as those ends, and without graphite 9 of the 15 precursors didn't decompose below 650 °C. Most of the processes that grew the metal burn the ligands of Ru, Rh or Ir, and none confirms the model's growth from a chloride, or of a silicide or an aluminide.", "The model also missed our pass mark on published processes for Co, Cu, Ni, Pt, W and four nitrides, with no silicide or aluminide among them. They were listed beforehand, but the model was then changed after runs on closely related cycles, and a few weren't calculated. In rev-vdW-DF2 it grew the metal in 13 of 15 that did (7 if every adsorbate crowds every other, and 4 in RPBE), though two of those were only a Cu precursor's own decomposition. The count stayed at 13 until more of nitrogen's steps were added, which made it 14, but that came after these results had been seen, so the gain is no test. It grew the metal in just 2 of 12 more that had been set aside as poorer tests. It grew a conducting nitride in 2 of 10 that did, and only from 450 °C. Of 28 that gave an oxide, another nitride or nothing, it wrongly grew the conductor in 11 (4 with that crowding), and nothing in 14. With O₂ or O₃ as the only co-reactant, all 12 processes of Co, Cu, Ni and W really gave oxides, but it gave the metal in 7. It was off by a mean 122 K (23% of the absolute temperature; +89 K with its sign) in 11 lowest reported temperatures of growth, most of all on the nitrides, against 79 K for guessing their median. In 11 temperatures of decomposition, many only bounds and none on Cu or Ni, it was off by 264 K (51%; +264 K), or 135 K (26%; +84 K) with graphite, against 66 K. Those figures count as 650 °C the 2 that didn't grow below that, and the 7 that didn't decompose (1 with graphite).", "Against the tabulated enthalpies of 26 whole reactions of 12 precursors (halides, carbonyls and RuO₄), for each molecule of precursor, the mean absolute error was 1.57 eV (47% of the mean size) in rev-vdW-DF2, 1.59 (47%) in r²SCAN+rVV10, 1.94 (57%) in optB88-vdW and 1.76 (52%) in RPBE. Every one was too far uphill in every method, so the methods' spread doesn't show this error. VASP repeated three of them in all but RPBE, and was a further 0.05 to 0.36 eV uphill (2% to 13% of the error). In rev-vdW-DF2, 93 differences between them of over 0.3 eV (5.1 on average) were 15% off, and 95% had the right sign. So rev-vdW-DF2 missed our pass mark (0.5 eV and 15%). For 3 that burn two precursors' ligands, the mean absolute error was 5.53 eV (8.9% of the mean size) in rev-vdW-DF2, 4.46 (7.1%) in r²SCAN+rVV10, 5.67 (9.1%) in optB88-vdW and 4.88 (7.8%) in RPBE. So rev-vdW-DF2 missed our pass mark (the same).", "Against 15 barriers of small molecules on Ru, Rh, Ir and NiAl, derived from measurements (three are those of functionals that match molecular beams, one of them RPBE), the mean absolute error was 0.41 eV (46% of the mean size) in rev-vdW-DF2, 0.50 (55%) in r²SCAN+rVV10, 0.35 (39%) in optB88-vdW and 0.16 (18%) in RPBE. On average rev-vdW-DF2 put the 7 from the gas 0.56 eV (77%) too low, the 5 splittings on the surface 0.29 eV (31%) too low and the 3 recombinations 0.28 eV (22%) too high. In rev-vdW-DF2, 29 differences between them of over 0.2 eV (0.87 on average) were 58% off, and 86% had the right sign. So rev-vdW-DF2 missed our pass mark (0.2 eV and 25%, with differences under 50% off and 85% right in sign). RPBE met it. Trends between faces are barely tested. No measured case had a halogen, a precursor or a large ligand, or was on Mo or a silicide.", "Against 9 binding energies of H, O and small molecules on Ru, Rh and Ir, derived from measurements, the mean absolute error was 0.33 eV (29% of the mean size) in rev-vdW-DF2, 0.49 (43%) in r²SCAN+rVV10, 0.33 (29%) in optB88-vdW and 0.29 (25%) in RPBE. In rev-vdW-DF2, all of them were too strong. RPBE's error is mostly that of NH₃ and two alkanes, which it binds too weakly or not at all. In rev-vdW-DF2, 7 differences between them of over 0.2 eV (0.61 on average) were 25% off, and 100% had the right sign. So rev-vdW-DF2 missed our pass mark (0.2 eV and 25%, with differences under 50% off and 85% right in sign). Trends between faces are barely tested. No measured case had a halogen, a precursor or a large ligand, or was on Mo or a compound."], "this_network": {"fragments": 86, "steps": {"with a saddle": 129, "with no saddle on their lowest proposed path": 1, "with an estimated top": 3, "left out for want of a value": 2}, "layers": 20, "left_out": ["Ni(dmap)* + H* → Ni* + Hdmap*", "Ni(dmap)2* + H* → Ni(dmap)* + Hdmap*"]}, "how_steps_are_given": "Each functional's list is the reaction energy and the barrier (electronic, in eV), and log10 of the rate constant per second at 200, 300 and 400 °C. All are for the bare face, and count from reactants that lie apart, so crowding changes them. A rate is the constant times each reactant's coverage, and a landing's is for one site at its dose's pressure. The bonds and the prefactor are rev-vdW-DF2's, and the prefactor goes with the electronic barrier at 300 °C. The lists of fastest steps rank only scissions, chosen transfers and desorption, and not additions or most other reverse steps, which may be faster.", "cycle": {"simulation": "rev-vdW-DF2's at 50 °C", "outcome": "unlimited growth, with solid Al2O3 favoured; the co-reactant by itself, from the clean face, goes on depositing its own metal", "its last cycle's balance for each Ni atom, to two figures, without traces but with side reactions, which an endless supply of gas can make huge": "Ni(dmap)2(g) + 2 Al(CH3CH(CH2)CH3)3(g) → 0.98 NiAl(s) + 0.95 Al(CH3CH(CH2)CH3)2(dmap)(g) + 1.1 CH3N(CH3)CH2C(CH3)O(g) + 4 CH3C(CH2)CH3(g) + 2.5 H2(g)", "doubt": "For its gases to leave at 50 °C, the model's crowding has to weaken their binding: CH3N(CH3)CH2C(CH3)O's by at least 1.9 eV and Al(CH3CH(CH2)CH3)2(dmap)'s by at least 1.3 eV. On a real face they may stay, or react in another way.", "route": "One closed route along that cycle's net flows, for one unit of NiAl. Others run beside it, so its net reaction needn't be the balance.", "net": {"reaction": "Ni(dmap)2(g) + Al(CH3CH(CH2)CH3)3(g) → NiAl(s) + 2 CH3N(CH3)CH2C(CH3)O(g) + 3 CH3C(CH2)CH3(g) + 5/2 H2(g)", "electronic energy, and free energy at 200, 300 and 400 °C with each gas at 1 bar, in eV": {"rev-vdW-DF2": [1.79, -3.32, -4.23, -5.14], "r²SCAN+rVV10": [2.39, -2.72, -3.62, -4.53], "optB88-vdW": [2.04, -3.07, -3.97, -4.88], "RPBE": [0.27, -4.84, -5.74, -6.65]}, "agreement": "The functionals agree on the sign at 300 °C, where they differ by up to 2.12 eV, or 48% of its mean size.", "by_other_methods": {"about": "Enthalpy at 298 K, partly from measurement. The gases and the solid's free atoms are in each method, in Gaussians, with rev-vdW-DF2's vibrations. The atoms condense by their elements' measured enthalpies of sublimation (CRC Handbook, 2000), and a compound forms from its elements in rev-vdW-DF2. It has no spin–orbit coupling, whose lowering of a heavy atom would put deposition further downhill. No rate or simulation uses it. Against the tabulated enthalpies of 12 reductions of gaseous halides and oxides by H₂, the mean absolute error was 0.46 eV (20% of the mean size) in ωB97M-V, 0.55 (23%) in ωB97M(2) and 0.35 (15%) in CCSD(T). So ωB97M-V missed our pass mark (0.5 eV and 15%). On the 26 reactions by which the slabs' methods were checked, the mean absolute error was 0.72 eV (21% of the mean size) in ωB97M-V, 0.85 (25%) in ωB97M(2) and 0.32 (9.4%) in CCSD(T). On the 3 that burn ligands, the mean absolute error was 1.68 eV (2.7% of the mean size) in ωB97M-V, 1.68 (2.7%) in ωB97M(2) and 0.32 (2.1%) in CCSD(T) (on the 1 that gave a value). No scored case had Rh or Ir. The double hybrid ωB97M(2) can break down on Ni and Co complexes: it gives 4.0 eV for Ni(CO)4 → Ni + 4 CO, over twice CCSD(T)'s 1.9. No scored case had Co.", "enthalpy_at_25_°C_eV": {"CCSD(T)": 2.04, "ωB97M-V": 1.44, "ωB97M(2)": 2.38}}}, "doses": [{"dose": "Ni(dmap)2", "sum": "Ni(dmap)2(g) → Ni* + 2 CH3N(CH3)CH2C(CH3)O(g) + H2(g)", "steps": [{"step": "Ni(dmap)2(g) → Ni(dmap)2*", "rev-vdW-DF2": [-5.77, 0.0, 3.7, 3.7, 3.6], "r²SCAN+rVV10": [-5.92, 0.0, 3.7, 3.7, 3.6], "optB88-vdW": [-5.98, 0.0, 3.7, 3.7, 3.6], "RPBE": [-3.58, 0.0, 3.7, 3.7, 3.6]}, {"step": "Ni(dmap)2* → Ni(dmap)* + dmap*", "rev-vdW-DF2": [-0.78, 0.18, 11.1, 11.4, 11.6], "r²SCAN+rVV10": [-0.75, 0.26, 10.2, 10.7, 11.0], "optB88-vdW": [-0.75, 0.17, 11.1, 11.4, 11.6], "RPBE": [-0.98, 0.11, 11.8, 12.0, 12.1], "bonds_at_the_saddle": "Ni–O 3.02 Å", "log10_prefactor": 12.9}, {"step": "Ni(dmap)* → Ni* + dmap*", "rev-vdW-DF2": [0.17, 0.67, 6.5, 7.6, 8.5], "r²SCAN+rVV10": [0.3, 0.75, 5.6, 7.0, 7.9], "optB88-vdW": [0.14, 0.62, 6.9, 8.1, 8.8], "RPBE": [0.19, 0.61, 7.0, 8.1, 8.9], "bonds_at_the_saddle": "Ni–N 2.76 Å", "log10_prefactor": 13.5}, {"step": "dmap* → CH3N(CH3)CH2C(CH3)O* + H*", "times": "2", "rev-vdW-DF2": [-0.3, 0.93, 5.2, 6.6, 7.6], "r²SCAN+rVV10": [-0.31, 1.0, 4.4, 6.0, 7.1], "optB88-vdW": [-0.35, 0.93, 5.1, 6.5, 7.5], "RPBE": [-0.16, 0.95, 5.0, 6.4, 7.4], "bonds_at_the_saddle": "C–H 2.03 Å", "log10_prefactor": 14.7}, {"step": "CH3N(CH3)CH2C(CH3)O* → CH3N(CH3)CH2C(CH3)O(g)", "times": "2", "rev-vdW-DF2": [3.38, 3.38, -14.8, -8.6, -4.4], "r²SCAN+rVV10": [3.63, 3.63, -17.5, -10.9, -6.3], "optB88-vdW": [3.51, 3.51, -16.2, -9.8, -5.4], "RPBE": [1.82, 1.82, 1.8, 5.0, 7.3], "log10_prefactor": 21.1}, {"step": "2 H* → H2*", "rev-vdW-DF2": [1.0, 1.2, 0.7, 2.9, 4.5], "r²SCAN+rVV10": [1.13, 1.35, -0.9, 1.6, 3.4], "optB88-vdW": [1.07, 1.28, -0.2, 2.2, 3.9], "RPBE": [0.84, 1.16, 1.1, 3.3, 4.8], "bonds_at_the_saddle": "H–H 0.83 Å", "log10_prefactor": 13.5}, {"step": "H2* → H2(g)", "rev-vdW-DF2": [0.04, 0.04, 11.3, 11.2, 11.1], "r²SCAN+rVV10": [0.03, 0.03, 11.4, 11.3, 11.2], "optB88-vdW": [0.05, 0.05, 11.2, 11.1, 11.0], "RPBE": [0.0, 0.0, 11.7, 11.5, 11.4], "log10_prefactor": 11.5}]}, {"dose": "Al(CH3CH(CH2)CH3)3", "sum": "Al(CH3CH(CH2)CH3)3(g) + Ni* → NiAl(s) + 3 CH3C(CH2)CH3(g) + 3/2 H2(g)", "steps": [{"step": "Al(CH3CH(CH2)CH3)3(g) → Al(CH3CH(CH2)CH3)3*", "rev-vdW-DF2": [-1.78, 0.0, 4.8, 4.7, 4.7], "r²SCAN+rVV10": [-1.91, 0.0, 4.8, 4.7, 4.7], "optB88-vdW": [-1.93, 0.0, 4.8, 4.7, 4.7], "RPBE": [0.15, 0.15, -3.0, -2.7, -2.4]}, {"step": "Al(CH3CH(CH2)CH3)3* → Al(CH3CH(CH2)CH3)2* + CH3CH(CH2)CH3*", "rev-vdW-DF2": [-0.98, 0.03, 12.3, 12.3, 12.4], "r²SCAN+rVV10": [-1.02, 0.07, 11.8, 12.0, 12.1], "optB88-vdW": [-0.91, 0.02, 12.4, 12.4, 12.5], "RPBE": [-1.28, 0.0, 13.0, 12.9, 12.9], "bonds_at_the_saddle": "Al–C 2.56 Å", "log10_prefactor": 12.6}, {"step": "Al(CH3CH(CH2)CH3)2* → Al(CH3CH(CH2)CH3)* + CH3CH(CH2)CH3*", "rev-vdW-DF2": [-0.84, 0.16, 10.9, 11.2, 11.5], "r²SCAN+rVV10": [-0.83, 0.22, 10.3, 10.7, 11.0], "optB88-vdW": [-0.87, 0.14, 11.2, 11.4, 11.6], "RPBE": [-1.08, 0.1, 11.6, 11.8, 11.9], "bonds_at_the_saddle": "Al–C 2.68 Å", "log10_prefactor": 12.7}, {"step": "Al(CH3CH(CH2)CH3)* → Al* + CH3CH(CH2)CH3*", "rev-vdW-DF2": [-0.28, 0.68, 5.5, 6.7, 7.5], "r²SCAN+rVV10": [-0.34, 0.7, 5.3, 6.5, 7.4], "optB88-vdW": [-0.27, 0.74, 4.9, 6.2, 7.1], "RPBE": [0.06, 1.11, 1.0, 3.0, 4.4], "bonds_at_the_saddle": "Al–C 2.61 Å", "log10_prefactor": 12.7}, {"step": "CH3CH(CH2)CH3* → CH3C(CH2)CH3* + H*", "times": "3", "rev-vdW-DF2": [-0.3, 0.74, 6.1, 7.4, 8.2], "r²SCAN+rVV10": [-0.28, 0.78, 5.7, 7.0, 7.9], "optB88-vdW": [-0.36, 0.73, 6.2, 7.4, 8.3], "RPBE": [-0.08, 0.82, 5.3, 6.7, 7.6], "bonds_at_the_saddle": "C–H 2.00 Å", "log10_prefactor": 13.9}, {"step": "CH3C(CH2)CH3* → CH3C(CH2)CH3(g)", "times": "3", "rev-vdW-DF2": [1.6, 1.6, 0.7, 3.6, 5.6], "r²SCAN+rVV10": [1.68, 1.68, -0.3, 2.8, 4.9], "optB88-vdW": [1.67, 1.67, -0.1, 2.9, 5.0], "RPBE": [0.68, 0.68, 10.4, 11.6, 12.4], "log10_prefactor": 17.6}, {"step": "2 H* → H2*", "times": "3/2", "values": "as above"}, {"step": "H2* → H2(g)", "times": "3/2", "values": "as above"}, {"step": "Ni* → Ni(s)", "reaction_energy_eV": {"rev-vdW-DF2": 0.21, "r²SCAN+rVV10": -0.05, "optB88-vdW": 0.28, "RPBE": 0.38}}, {"step": "1/3 Ni(s) + Al* → 1/3 NiAl3(s)", "times": "3", "reaction_energy_eV": {"rev-vdW-DF2": -0.03, "r²SCAN+rVV10": -0.04, "optB88-vdW": 0.03, "RPBE": -0.04}}, {"step": "5/12 NiAl3(s) → 1/12 Ni5Al3(s) + Al*", "times": "12/5", "reaction_energy_eV": {"rev-vdW-DF2": -0.21, "r²SCAN+rVV10": -0.19, "optB88-vdW": -0.27, "RPBE": -0.19}}, {"step": "3/11 Ni5Al3(s) + Al* → 5/11 Ni3Al4(s)", "times": "11/15", "reaction_energy_eV": {"rev-vdW-DF2": -0.25, "r²SCAN+rVV10": -0.35, "optB88-vdW": -0.21, "RPBE": -0.26}}, {"step": "Ni3Al4(s) → 3 NiAl(s) + Al*", "times": "1/3", "reaction_energy_eV": {"rev-vdW-DF2": -0.03, "r²SCAN+rVV10": 0.0, "optB88-vdW": -0.02, "RPBE": -0.04}}]}]}, "competing_reactions": {"fastest_steps_of_each_reactant_and_ligand": {"Ni(dmap)2*": [{"step": "Ni(dmap)2* → Ni(dmap)* + dmap*", "values": "as above"}, {"step": "Ni(dmap)2* → Ni(CH3N(CH3)CH2C(CH3)O)(dmap)* + H*", "rev-vdW-DF2": [0.04, 1.18, 2.6, 4.5, 5.8], "r²SCAN+rVV10": [0.02, 0.89, 5.7, 7.0, 8.0], "optB88-vdW": [-0.01, 1.17, 2.7, 4.6, 5.9], "RPBE": [0.24, 1.29, 1.5, 3.5, 5.0], "bonds_at_the_saddle": "C–H 1.96 Å", "log10_prefactor": 14.9}, {"step": "Ni(dmap)2* → Ni(dmap)2(g)", "rev-vdW-DF2": [5.77, 5.77, -42.0, -31.5, -24.1], "r²SCAN+rVV10": [5.92, 5.92, -43.6, -32.8, -25.2], "optB88-vdW": [5.98, 5.98, -44.3, -33.4, -25.7], "RPBE": [3.58, 3.58, -18.7, -12.2, -7.6], "log10_prefactor": 19.3}], "Al(CH3CH(CH2)CH3)3*": [{"step": "Al(CH3CH(CH2)CH3)3* → Al(CH3CH(CH2)CH3)2* + CH3CH(CH2)CH3*", "values": "as above"}, {"step": "Al(CH3CH(CH2)CH3)3* → Al(CH3CH(CH2)CH3)3(g)", "rev-vdW-DF2": [1.78, 1.78, 0.2, 3.5, 5.8], "r²SCAN+rVV10": [1.91, 1.91, -1.2, 2.4, 4.8], "optB88-vdW": [1.93, 1.93, -1.4, 2.2, 4.6], "RPBE": [-0.15, 0.0, 13.0, 13.1, 13.1], "log10_prefactor": 19.2}], "dmap*": [{"step": "dmap* → CH3N(CH3)CH2C(CH3)O* + H*", "values": "as above"}], "CH3CH(CH2)CH3*": [{"step": "CH3CH(CH2)CH3* → CH3C(CH2)CH3* + H*", "values": "as above"}]}, "the_precursor_alone": {"about": "One dose and purge of the precursor on the clean face at 400 °C, in rev-vdW-DF2's simulation.", "gases_given_off_less_taken_up_per_nm2": {"CH3N(CH3)CH2C(CH3)O(g)": 250000, "H2(g)": 120000, "Ni(dmap)2(g)": -120000, "CH3CCH(g)": 11, "CH3NCH2(g)": 10, "HCN(g)": 0.85, "Hdmap(g)": 0.76}, "left_on_each_nm2": {"Ni*": 12, "O*": 11, "Al(dmap)*": 1.2, "C*": 0.2}, "one_of_its_routes": "Ni(dmap)2(g) → Ni(s) + 2 CH3N(CH3)CH2C(CH3)O(g) + H2(g)", "steps": [{"step": "Ni(dmap)2(g) → Ni(dmap)2*", "values": "as above"}, {"step": "Ni(dmap)2* → Ni(dmap)* + dmap*", "values": "as above"}, {"step": "Ni(dmap)* → Ni* + dmap*", "values": "as above"}, {"step": "dmap* → CH3N(CH3)CH2C(CH3)O* + H*", "times": "2", "values": "as above"}, {"step": "CH3N(CH3)CH2C(CH3)O* → CH3N(CH3)CH2C(CH3)O(g)", "times": "2", "values": "as above"}, {"step": "2 H* → H2*", "values": "as above"}, {"step": "H2* → H2(g)", "values": "as above"}, {"step": "Ni* → Ni(s)", "values": "as above"}]}, "by_thermodynamics": {"about": "Each reactant's most favourable overall reaction by itself or with the film, whatever its rate, among the calculated solids and this network's gases, by rev-vdW-DF2's free energy at 300 °C.", "Ni(dmap)2": {"reaction": "59/6 NiAl(s) + Ni(dmap)2(g) → 13/6 Ni5Al3(s) + 2/3 Al2O3(s) + 2 AlN(s) + 4 C(s) + 6 CH4(g)", "electronic energy, and free energy at 200, 300 and 400 °C with each gas at 1 bar, in eV": {"rev-vdW-DF2": [-13.18, -16.65, -17.25, -17.84], "r²SCAN+rVV10": [-13.57, -17.03, -17.64, -18.23], "optB88-vdW": [-14.14, -17.61, -18.21, -18.8], "RPBE": [-12.12, -15.58, -16.19, -16.78]}, "agreement": "The functionals agree on the sign at 300 °C, where they differ by up to 2.02 eV, or 12% of its mean size."}, "Al(CH3CH(CH2)CH3)3": {"reaction": "2 NiAl(s) + Al(CH3CH(CH2)CH3)3(g) → Ni2Al3(s) + 21/4 C(s) + 27/4 CH4(g)", "electronic energy, and free energy at 200, 300 and 400 °C with each gas at 1 bar, in eV": {"rev-vdW-DF2": [-3.13, -6.94, -7.64, -8.32], "r²SCAN+rVV10": [-3.15, -6.96, -7.66, -8.35], "optB88-vdW": [-3.13, -6.94, -7.64, -8.32], "RPBE": [-3.36, -7.17, -7.88, -8.56]}, "agreement": "The functionals agree on the sign at 300 °C, where they differ by up to 0.24 eV, or 3% of its mean size."}}, "decomposition_in_the_gas": {"method": "Single points in Gaussian bases in our DFT code, on PBE0-D3(BJ) structures, for the single steps that a search with the learned potential OrbMol-v2 found likeliest. Saddles have transition-state theory's rates, and bonds that break without one a ceiling, from rejoining at every collision. The rates are for 10 Pa of the vapour in 100 Pa of N2, and are forward ones alone, so less is lost where the products rejoin. Surfaces, chains and routes of several steps aren't counted, and can be far faster. Against 5 measured rates of silanes' and aluminium alkyls' eliminations at high pressure, the rates were off by a mean factor of 18.1 in ωB97M-V, 19.8 in PBE0-D3(BJ) and 86.0 in r²SCAN-D4. As free-energy barriers, in ωB97M-V, 8 differences between them of over 0.2 eV (0.68 on average) were 29% off, and 100% had the right sign. So ωB97M-V missed our pass mark (tenfold, with differences under 50% off and 85% right in sign). No transition metal's rate was checked, nor the slowing at low pressure. These rates aren't in the simulation.", "Ni(dmap)2": {"fastest_at_400_°C": "Ni(dmap)2 → NiH(dmap) + CH3N(CH3)CH2C(CH3)O", "doubts": ["Some of these results are doubtful; see the notes after them."], "log10 of the calculated channels' forward rate per second at 200, 300 and 400 °C": {"ωB97M-V": [-4.7, -1.4, 0.9], "PBE0-D3(BJ)": [-3.3, -0.3, 1.9], "r²SCAN-D4": [-3.3, 0.2, 2.5], "ωB97M(2)": [-8.7, -3.2, 0.1], "CCSD(T)": [-6.8, -1.6, 0.8]}, "notes_on_the_results": {"doubts": ["The total lacks Ni(dmap)2 → Ni(dmap)(CH3) + CH3N(CH3)CH2CHO, which has no rate but may be faster.", "The fastest channel, Ni(dmap)2 → NiH(dmap) + CH3N(CH3)CH2C(CH3)O, needs a change of spin, so its real rate may be lower by many powers of ten.", "ωB97M-V's energy of Ni(dmap)2 → NiH(dmap) + CH3N(CH3)CH2C(CH3)O is 44 kJ/mol below CCSD(T)'s 293 (both electronic), so the main value is unsure.", "The energy of Ni(dmap)2 → NiH(dmap) + CH3N(CH3)CH2C(CH3)O by ωB97M(2) lies 49 kJ/mol outside the other functionals' 243 to 262 (all electronic). Either side may be wrong."]}}, "Al(CH3CH(CH2)CH3)3": {"fastest_at_400_°C": "Al(CH3CH(CH2)CH3)3 → AlH(CH3CH(CH2)CH3)2 + CH3C(CH2)CH3", "doubts": ["Some of these results are doubtful; see the notes after them."], "log10 of the calculated channels' forward rate per second at 200, 300 and 400 °C": {"ωB97M-V": [1.4, 3.6, 5.1], "PBE0-D3(BJ)": [2.2, 4.3, 5.7], "r²SCAN-D4": [3.6, 5.4, 6.4], "ωB97M(2)": [1.1, 3.3, 4.9], "CCSD(T)": [1.1, 3.3, 4.9]}, "notes_on_the_results": {"doubts": ["This molecule is one of the check's. At 140 °C and high pressure, ωB97M-V's rate for single molecules is 280 times too fast."]}}}}, "simulated_growth": {"about": "Simulated every 25 °C. Growth is the metal's atoms a nm² in the last cycle, and counts from 0.15. It's unlimited, as in chemical vapour deposition, if it's over 30 or if a dose of the precursor by itself still deposits over a quarter as much after 200 to 1,900 s of it, on the shared steps, which lack any traps or routes that this cycle's add. That deposit may then still be changing, by tenfold or more. What one reactant deposits otherwise is named at about that share, and etching is a net loss of the metal. Such rates assume an endless supply of gas. Self-limited growth needn't be saturated, since the cycle may clear the residues that stop a reactant by itself. A window is where growth is self-limited, the metal's share of the deposit is within 9 at.% of the film's, the precursor doesn't go on depositing with its residues, and no foreign solid is named. One is named only if it's favoured at the end of every dose (in unlimited growth, of the precursor's), among the elements and the incomplete set of compounds, nearly all binary, that were calculated. The face also has to hold over one atom a nm² of each of its foreign elements, even if only in whole ligands, so a solid may be favoured within a window too. Of several, the one that gains most for each of its atoms is named, though another may be more stable. Where the cycles swing, and no solid passes that test in all of them, one that passes it in over half of them is named. All four functionals put every checked deposition from a halide, a carbonyl or RuO4 too far uphill, by about half of its enthalpy's mean size, so a lack of growth, or etching, may be false even where they agree.", "doubt": "Any metal from the precursor by itself grows at this compound face's rates, though it would soon cover the face, so such growth may be false. As the precursor lands, a ligand already lets go of much of its hold on the metal, so its binding includes that, and its first barriers aren't those of the whole molecule. Whether a search finds such a form is partly chance, and can make similar precursors' binding differ by over 2 eV. The precursor's carbon has no sink in the model's main runs, so any that stays shuts the face, and limits the growth by assumption. A lack of deposition by the precursor alone, or a window's upper end, is therefore no sign that it's stable. In the other limit, if its carbon can also become graphite with no barrier, which may be too easy, the precursor alone first goes on depositing at 50 °C in rev-vdW-DF2. Only bare C atoms and chains become graphite, so any other fragments can jam the face, and delay that by over 100 K. At 75 to 100 °C in r²SCAN+rVV10 the cycles don't settle, but swing, and their mean is given. Such swings need the model's uniform layer, and may not be real. In rev-vdW-DF2 at 150 to 325 and 375 °C a dose converts or removes nearly all of the main solid in the one layer within reach, so with a deeper reach it might go on. Near or below the simulated amounts of O*, DFT's layers rebuild the face or react, so their saturation is unsure, and a real face may go on reacting.", "rev-vdW-DF2": {"outcomes": {"50 °C": "unlimited growth, with solid Al2O3 favoured; the co-reactant by itself, from the clean face, goes on depositing its own metal", "75 to 125 °C": "unlimited growth, off the film's composition, with solid C favoured; the co-reactant by itself, from the clean face, goes on depositing its own metal", "150 °C": "unlimited growth, with solid C favoured; a dose converts or removes nearly all of the main solid within reach, so the amounts may depend on that assumed depth", "175 °C": "unlimited growth, off the film's composition, with solid C favoured; a dose converts or removes nearly all of the main solid within reach, so the amounts may depend on that assumed depth", "200 to 300 °C": "unlimited growth, with solid C favoured; a dose converts or removes nearly all of the main solid within reach, so the amounts may depend on that assumed depth", "325 °C": "unlimited growth, off the film's composition, with solid C favoured; a dose converts or removes nearly all of the main solid within reach, so the amounts may depend on that assumed depth", "350 °C": "unlimited growth, off the film's composition, with solid C favoured", "375 °C": "unlimited growth, with solid C favoured; a dose converts or removes nearly all of the main solid within reach, so the amounts may depend on that assumed depth; the co-reactant by itself, from the clean face, goes on depositing its own metal", "400 to 475 °C": "unlimited growth, off the film's composition, with solid C favoured; the co-reactant by itself, from the clean face, goes on depositing its own metal", "500 to 525 °C": "unlimited growth, with solid C favoured; a dose converts or removes nearly all of the main solid within reach, so the amounts may depend on that assumed depth; the co-reactant by itself, from the clean face, goes on depositing its own metal", "550 °C": "the equations couldn't be integrated", "575 to 625 °C": "unlimited growth, off the film's composition, with solid C favoured; a dose converts or removes nearly all of the main solid within reach, so the amounts may depend on that assumed depth; the co-reactant by itself, from the clean face, goes on depositing its own metal", "650 °C": "unlimited growth, off the film's composition; a dose converts or removes nearly all of the main solid within reach, so the amounts may depend on that assumed depth; the co-reactant by itself, from the clean face, goes on depositing its own metal"}, "°C": [100, 150, 200, 250, 300, 350, 400], "Ni in a cycle": [84, 840, 5500, 33000, 110000, 110000, 90000], "Al in a cycle": [140, 1200, 7500, 42000, 160000, 180000, 13000], "Ni from the precursor alone, with no sink for its carbon": [210, 240, 2000, 12000, 70000, 100000, 18000], "Ni from the precursor alone, if its residues can form solids, and its carbon graphite, with no barrier": [210, 240, 2000, 12000, 70000, 100000, 18000], "atoms from Al(CH3CH(CH2)CH3)3 alone, in one dose after a long exposure of the clean face": [43, 180, 280, 440, 3800, 27000, 110000], "still_changing_in_the_last_cycle": "75, 150 and 350 to 475 °C", "C left in broken ligands by its first dose": [0.1, 6.2, 9.6, 8.3, 7.2, 3.3, 0.29]}, "r²SCAN+rVV10": {"outcomes": {"50 to 75 °C": "unlimited growth, off the film's composition, with solid Al2O3 favoured; the co-reactant by itself, from the clean face, goes on depositing its own metal", "100 °C": "unlimited growth, with solid C favoured; the co-reactant by itself, from the clean face, goes on depositing its own metal", "125 °C": "unlimited growth, off the film's composition, with solid C favoured; the co-reactant by itself, from the clean face, goes on depositing its own metal", "150 to 200 °C": "unlimited growth, off the film's composition, with solid C favoured; a dose converts or removes nearly all of the main solid within reach, so the amounts may depend on that assumed depth; the co-reactant by itself, from the clean face, goes on depositing its own metal", "225 to 250 °C": "unlimited growth, off the film's composition, with solid C favoured; a dose converts or removes nearly all of the main solid within reach, so the amounts may depend on that assumed depth", "275 to 300 °C": "unlimited growth, off the film's composition, with solid C favoured", "325 to 350 °C": "unlimited growth, off the film's composition, with solid Al2O3 favoured; a dose converts or removes nearly all of the main solid within reach, so the amounts may depend on that assumed depth", "375 °C": "unlimited growth, off the film's composition, with solid Al2O3 favoured; a dose converts or removes nearly all of the main solid within reach, so the amounts may depend on that assumed depth; the co-reactant by itself, from the clean face, goes on depositing its own metal", "400 to 475 °C": "unlimited growth, with solid Al2O3 favoured; a dose converts or removes nearly all of the main solid within reach, so the amounts may depend on that assumed depth; the co-reactant by itself, from the clean face, goes on depositing its own metal", "500 to 650 °C": "unlimited growth, off the film's composition, with solid Al2O3 favoured; a dose converts or removes nearly all of the main solid within reach, so the amounts may depend on that assumed depth; the co-reactant by itself, from the clean face, goes on depositing its own metal"}, "°C": [100, 150, 200, 250, 300, 350, 400], "Ni in a cycle": [2.2, 68, 720, 6500, 37000, 88000, 46000], "Al in a cycle": [2.2, 110, 1100, 9900, 56000, 130000, 57000], "Ni from the precursor alone, with no sink for its carbon": [13, 28, 190, 4500, 50000, 31000, 9600], "Ni from the precursor alone, if its residues can form solids, and its carbon graphite, with no barrier": [13, 28, 190, 4500, 50000, 31000, 9600], "atoms from Al(CH3CH(CH2)CH3)3 alone, in one dose after a long exposure of the clean face": [26, 110, 490, 620, 1500, 14000, 88000], "still_changing_in_the_last_cycle": "150, 225 to 300 and 375 to 600 °C", "where_the_layer_swings_from_cycle_to_cycle_so_that_the_last_ones'_mean_is_given": "75 to 100 °C", "C left in broken ligands by its first dose": [0.046, 3.1, 9.4, 8.6, 7.8, 4.7, 0.021]}, "optB88-vdW": {"outcomes": {"50 to 75 °C": "unlimited growth, with solid Al2O3 favoured; the co-reactant by itself, from the clean face, goes on depositing its own metal", "100 °C": "unlimited growth, with solid C favoured; the co-reactant by itself, from the clean face, goes on depositing its own metal", "125 °C": "unlimited growth, with solid C favoured; a dose converts or removes nearly all of the main solid within reach, so the amounts may depend on that assumed depth; the co-reactant by itself, from the clean face, goes on depositing its own metal", "150 °C": "unlimited growth, with solid C favoured; the co-reactant by itself, from the clean face, goes on depositing its own metal", "175 °C": "unlimited growth, with solid C favoured; a dose converts or removes nearly all of the main solid within reach, so the amounts may depend on that assumed depth; the co-reactant by itself, from the clean face, goes on depositing its own metal", "200 °C": "unlimited growth, with solid C favoured; a dose converts or removes nearly all of the main solid within reach, so the amounts may depend on that assumed depth", "225 to 250 °C": "unlimited growth, off the film's composition, with solid C favoured; a dose converts or removes nearly all of the main solid within reach, so the amounts may depend on that assumed depth", "275 to 300 °C": "unlimited growth, with solid C favoured; a dose converts or removes nearly all of the main solid within reach, so the amounts may depend on that assumed depth", "325 °C": "unlimited growth, off the film's composition, with solid C favoured; a dose converts or removes nearly all of the main solid within reach, so the amounts may depend on that assumed depth", "350 °C": "unlimited growth, with solid C favoured; a dose converts or removes nearly all of the main solid within reach, so the amounts may depend on that assumed depth", "375 to 400 °C": "unlimited growth, off the film's composition, with solid Al2O3 favoured; the co-reactant by itself, from the clean face, goes on depositing its own metal", "425 to 500 °C": "unlimited growth, off the film's composition, with solid C favoured; the co-reactant by itself, from the clean face, goes on depositing its own metal", "525 °C": "unlimited growth, off the film's composition, with solid Al2O3 favoured; a dose converts or removes nearly all of the main solid within reach, so the amounts may depend on that assumed depth; the co-reactant by itself, from the clean face, goes on depositing its own metal", "550 °C": "unlimited growth, with solid C favoured; a dose converts or removes nearly all of the main solid within reach, so the amounts may depend on that assumed depth; the co-reactant by itself, from the clean face, goes on depositing its own metal", "575 to 650 °C": "unlimited growth, off the film's composition, with solid C favoured; a dose converts or removes nearly all of the main solid within reach, so the amounts may depend on that assumed depth; the co-reactant by itself, from the clean face, goes on depositing its own metal"}, "°C": [100, 150, 200, 250, 300, 350, 400], "Ni in a cycle": [16, 80, 2600, 19000, 36000, 83000, 28000], "Al in a cycle": [18, 110, 2900, 28000, 46000, 93000, 170], "Ni from the precursor alone, with no sink for its carbon": [23, 82, 900, 6600, 30000, 31000, 8000], "Ni from the precursor alone, if its residues can form solids, and its carbon graphite, with no barrier": [23, 82, 900, 6500, 30000, 31000, 8000], "atoms from Al(CH3CH(CH2)CH3)3 alone, in one dose after a long exposure of the clean face": [27, 210, 240, 440, 3300, 14000, 61000], "still_changing_in_the_last_cycle": "50 to 200, 250 to 300 and 350 to 500 °C", "C left in broken ligands by its first dose": [2.1, 11, 9.6, 9.1, 3.8, 0.44, 0.46]}, "RPBE": {"outcomes": {"50 to 75 °C": "no growth of NiAl", "100 °C": "no growth of NiAl, with solid C favoured", "125 to 250 °C": "unlimited growth, off the film's composition, with solid C favoured", "275 to 350 °C": "unlimited growth, off the film's composition, with solid C favoured; the precursor by itself deposits more if its residues can form Ni3C (which is unstable to its elements at 300 °C, and so stands for an impure film)", "375 °C": "unlimited growth, off the film's composition; the precursor by itself deposits more if its residues can form Ni3C (which is unstable to its elements at 300 °C, and so stands for an impure film)", "400 °C": "unlimited growth, off the film's composition, with solid C favoured; the precursor by itself deposits more if its residues can form Ni3C (which is unstable to its elements at 300 °C, and so stands for an impure film)", "425 to 650 °C": "unlimited growth, off the film's composition"}, "°C": [100, 150, 200, 250, 300, 350, 400], "Ni in a cycle": [0.092, 1.2, 11, 220, 2200, 4000, 12000], "Al in a cycle": [0, 0.039, 0.065, 0.091, 0.12, 0.16, 0.2], "Ni from the precursor alone, with no sink for its carbon": [0.05, 1.0, 9.2, 140, 1900, 3100, 3500], "the same if its residues can form solids": [0.05, 1.0, 9.4, 170, 2500, 17000, 16000], "Ni from the precursor alone, if its residues can form solids, and its carbon graphite, with no barrier": [0.05, 1.0, 8.7, 120, 1500, 8100, 15000], "atoms from Al(CH3CH(CH2)CH3)3 alone, in one dose after a long exposure of the clean face": [0.0054, 0, 0.017, 0.012, 0.12, 0.16, 0.2], "still_changing_in_the_last_cycle": "175 and 325 to 650 °C", "earlier_cycles_that_did_grow_where_the_last_doesn't,_if_ten_or_more": {"100 °C": 15}, "C left in broken ligands by its first dose": [0.067, 5.0, 5.0, 4.1, 3.4, 3.0, 1.6], "at_100_°C_where_the_cycles_give_no_growth": {"left_on_each_nm2": {"Ni*": 12, "Al(dmap)*": 2.4, "Ni(dmap)*": 2.2, "H*": 1.6}, "most_limiting_step": "dmap* → CH3N(CH3)CH2C(CH3)O* + H*, in the dose and purge of Ni(dmap)2. Its barrier on the bare face is 0.95 eV. Made ten times faster both ways, it raises the growth a few cycles later from 0.092 to 0.3, the most of 5 tried that pile up no residue. Over the last 20 of 200 more cycles the mean growth is 0.3 with that haste, and 0.092 without."}}, "rev-vdW-DF2, if every adsorbate crowds every other": {"50 to 75 °C": "no growth of NiAl, with solid Al2O3 favoured; the co-reactant by itself, from the clean face, goes on depositing its own metal", "100 °C": "unlimited growth, off the film's composition, with solid Al2O3 favoured; the co-reactant by itself, from the clean face, goes on depositing its own metal", "125 to 225 °C": "unlimited growth, off the film's composition, with solid C favoured; the co-reactant by itself, from the clean face, goes on depositing its own metal", "250 to 350 °C": "unlimited growth, off the film's composition, with solid C favoured", "375 to 650 °C": "unlimited growth, off the film's composition"}}, "one_simulated_cycle": {"about": "Cycle 100 of rev-vdW-DF2's simulation at 50 °C, on each nm². Only the largest amounts are given.", "doses": [{"dose": "Ni(dmap)2", "gases_given_off_less_taken_up": {"CH3N(CH3)CH2C(CH3)O(g)": 4.5, "Ni(dmap)2(g)": -4.3, "H2(g)": 2.2, "Al(CH3CH(CH2)CH3)2(dmap)(g)": 1.6, "CH3NCH2(g)": 0.014}, "left_after_its_purge": {"H*": 6.2, "Ni*": 4.4, "O*": 3.4, "CH3CCH*": 3.2, "Al(dmap)*": 2.5, "CH3NCH*": 0.56}, "change_in_solids": {"NiAl(s)": -0.091, "Ni3Al4(s)": -0.025}}, {"dose": "Al(CH3CH(CH2)CH3)3", "gases_given_off_less_taken_up": {"CH3C(CH2)CH3(g)": 17, "H2(g)": 8.6, "Al(CH3CH(CH2)CH3)3(g)": -8.5, "Al(CH3CH(CH2)CH3)2(dmap)(g)": 2.5, "CH3N(CH3)CH2C(CH3)O(g)": 0.058}, "left_after_its_purge": {"H*": 6.2, "O*": 3.4, "CH3CCH*": 3.2, "Al(CH3CH(CH2)CH3)*": 3.2, "Al*": 0.77, "CH3NCH*": 0.56}, "change_in_solids": {"NiAl(s)": 4.4, "Ni3Al4(s)": 0.041, "Ni2Al3(s)": 0.026}}], "atoms_still_piling_up_in_each_cycle": {"O": 0.0066}}, "simulated_window_up_to_400_°C": {"rev-vdW-DF2": "none", "r²SCAN+rVV10": "none", "optB88-vdW": "none", "RPBE": "none", "agreement": "No functional has one.", "rev-vdW-DF2, if every adsorbate crowds every other": "none", "rev-vdW-DF2, if the steps whose tops weren't found have no barrier": "none"}}